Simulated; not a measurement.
{"property": "adsorption energy beyond DFT", "adsorbate": "GaMe3", "adsorbate_name": "trimethylgallium", "adsorbate_formula": "C3H9Ga", "surface": "TiN(111), with a full layer of NH in the places of the next N", "series": ["Adsorption of compounds of Ga on TiN(111), with a full layer of NH in the places of the next N, changing the ligands", "Adsorption of the compounds MMe3 on TiN(111), with a full layer of NH in the places of the next N, changing the central atom M", "Adsorption of GaMe3 on NHx-ended nitrides, changing the nitride", "Adsorption of GaMe3 on TiN(111), changing how the surface is ended"], "definition": "The energy of the slab with one adsorbate, less those of the relaxed clean slab and the free adsorbate, so that a negative one means binding. It has no zero-point, thermal or spin–orbit term.", "slab": "The slab was cut from the bulk crystal, with 7 atomic layers, of which 4 are Ti. The lowest 3 are held at the bulk's places. A held layer of O covers its back. Its cell has 48 Ti, 48 N, 12 H and 12 O, and one adsorbate on one side, which is 1.08 per nm².", "structures": "A value beyond DFT is from single points on r²SCAN+rVV10's lattice and structures, and not at its own minimum. The structure with the adsorbate is the lowest found in which it stays whole, from poses that learned potentials proposed. No atom of it is within bonding distance of the surface, and it has no ordinary hydrogen bond.", "methods": {"RPA": "Exact exchange and the RPA's correlation on PBEsol's orbitals, with PAW, cutoffs of 570 eV for the orbitals and 200 eV for the response, and the DFT code's own corrections for that cutoff and for the mesh. It takes the whole slab, without spin, in a cell 26 Å high, with a shifted 2×2 mesh, and the free adsorbate in a box. The slab has Fermi–Dirac smearing of 0.1 eV.", "the functionals": "Plane-wave PAW DFT, with a dipole correction and Gaussian smearing of 0.2 eV, extrapolated to none. r²SCAN+rVV10 relaxed the slabs at a cutoff of 570 eV with a shifted 2×2 mesh, and their energies are single points with a shifted 3×3 mesh. rev-vdW-DF2 and vdW-DF2 each relaxed the lowest structure and its references again, with no search of its own (so a looser form may be lower in it) and with the slab scaled to its own lattice, at 510 eV (570 for vdW-DF2). The free adsorbate is in a box, at Γ with 0.01 eV of smearing, relaxed from a conformer that the learned potential OrbMol chose. The DFT code's cutoffs are the middle of a smooth edge, and its single points have its search for lower electronic states. The slab's runs have no spin."}, "known_errors": {"beyond DFT": "This sort of face and adsorbate is unchecked against measurements. In tests of convergence alone, a finer mesh or a higher response cutoff moved the RPA by 0.01 eV (1%) on average.", "the functionals": "This sort of face wasn't checked against measurements. On others r²SCAN+rVV10 mostly bound small adsorbates too strongly, with mean errors of 23% for atoms, radicals and CO on bare metals, 31% for other molecules there and 41% on bare conducting compounds. Against the RPA on its own structures, on Cu, Ru, Mo and TiN, r²SCAN+rVV10 bound molecules more strongly by 0.42 eV on average (44%, in 38 cases), and atoms and radicals by 0.45 eV (12%, in 17). rev-vdW-DF2 did so by 21% and 13%. In 70 random cases, two searches that were at least as thorough as this one differed by over 0.05 eV in five (by up to 1.2 eV, or about 50%), and in a sixth only one of them found a minimum with the molecule whole. So a lower structure is missed in a few per cent or more. In 25 cases, 1.3 to 2 times the area moved the energy by 0.02 eV on average (1%), and 0.19 at most. On ten metallic faces two more held layers moved CO's and O's energies by 0.06 eV on average (2%), and by 0.13 at most."}, "notes": ["The full, ordered layer is an idealised ending."], "adsorption_energy_eV": {"RPA": -0.47, "r²SCAN+rVV10": -0.61, "rev-vdW-DF2": -0.5, "vdW-DF2": -0.51}, "agreement": "All the methods agree on the sign.", "structure": {"about": "In Å, from the slab's nearest atom, with z along the outward normal.", "cell_ang": [[10.347, 0.0, 0.0], [-5.174, 8.961, 0.0], [0.0, 0.0, 31.0]], "adsorbate": ["Ga -1.72 -2.99 1.96", "C -0.75 -1.28 2.14", "H -0.65 -1.07 3.21", "H -1.30 -0.45 1.70", "H 0.25 -1.32 1.72", "C -0.72 -4.67 2.15", "H 0.27 -4.62 1.69", "H -1.26 -5.52 1.73", "H -0.58 -4.87 3.22", "C -3.67 -3.00 2.15", "H -3.91 -3.01 3.22", "H -4.14 -2.12 1.72", "H -4.13 -3.89 1.71"], "nearest_atoms_of_the_slab": ["H 0.00 0.00 0.00", "H 0.00 -6.00 0.00", "H -5.20 -3.00 0.00", "H 0.16 -3.00 0.01", "H -2.67 -4.63 0.01", "H -2.68 -1.37 0.01", "H 2.59 -4.50 0.01", "H -2.60 1.49 0.01", "H 2.59 -1.50 0.02", "H -5.20 -6.00 0.01", "H -5.20 -0.01 0.01", "H -2.59 -7.50 0.01", "N 0.00 0.00 -1.01", "N 0.00 -5.99 -1.01", "N -5.19 -2.99 -1.01", "N 0.00 -2.99 -0.99", "N -2.59 -1.49 -0.99", "N -2.59 -4.49 -0.99", "N 2.58 -4.49 -1.00", "N -2.59 1.48 -1.00", "N -5.17 -5.98 -1.00", "N 2.58 -1.50 -1.00", "N -5.17 -0.01 -1.00", "N -2.59 -7.47 -1.00", "Ti 0.86 -4.49 -2.08", "Ti -1.72 0.00 -2.08", "Ti -4.32 -4.48 -2.08", "Ti 0.86 -1.49 -2.08"]}, "run_times": ["the RPA on PBEsol's orbitals, in the DFT code, 2 runs (120 to 133 atoms): 188 to 189 s each on one H200.", "the RPA on PBEsol's orbitals, for the free adsorbate, in the DFT code (13 atoms): 46 s on one H100."]}